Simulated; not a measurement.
{"formula": "LaBi3Mn4O12", "space_group": "Pm", "property": "Bader charges", "method": {"name": "r²SCAN+U (U = 1.7 eV on Mn), with Bader's analysis of the density", "program": "our DFT code", "known_error": "In our tests on over 100 crystals, our DFT code's and VASP's mean charges of an element differed by 0.01 e in the median, and by about 0.3 e at most, in perchlorates, where our DFT code's match a calculation with all the electrons."}, "notes": ["A Bader charge is not an oxidation state: in a salt it's usually smaller, and in an alloy it also counts how the atoms share the space.", "Our own script averages the atoms' charges, and gives any maximum of the density on a bond between two like atoms of a non-metal or metalloid to those atoms.", "The values leave out spin–orbit coupling.", "The remaining notes are on the crystal's structure and ground state.", "In our tests on oxides, the gap in r²SCAN with a U missed measured ones by 0.5 eV on average, and was about as often too wide as too narrow.", "r²SCAN+U can choose the wrong magnetic order, or give one to a crystal that really has none."], "values": {"mean_charges_e": {"La": 2.16, "Bi": 1.97, "Mn": 1.81, "O": -1.27}, "mean_basin_volumes_Å3": {"La": 17.3, "Bi": 16.7, "Mn": 7.8, "O": 12.2}}, "structure": {"cell": {"a": 5.452, "b": 7.635, "c": 5.878, "beta": 90.28}, "sites": [["La", "1a", -0.0011, 0, -0.0049], ["Bi", "1a", 0.4787, 0, 0.4999], ["Bi", "1b", 0.4939, 0.5, 0.3665], ["Bi", "1b", 0.9777, 0.5, 0.8662], ["Mn", "2c", 0.4858, 0.252, 0.9324], ["Mn", "2c", 0.9862, 0.2506, 0.4349], ["O", "1a", 0.5635, 0, 0.9087], ["O", "1a", 0.8899, 0, 0.4121], ["O", "1b", 0.0803, 0.5, 0.46], ["O", "1b", 0.3894, 0.5, 0.9672], ["O", "2c", 0.1975, 0.2133, 0.751], ["O", "2c", 0.2724, 0.2048, 0.2533], ["O", "2c", 0.6976, 0.2928, 0.6153], ["O", "2c", 0.7745, 0.2936, 0.1138]], "relaxed_in": "r²SCAN+U (U = 1.7 eV on Mn)", "starting_structure": "a calculated one from the Alexandria database"}, "ground_state": {"method": "r²SCAN+U", "program": "our DFT code", "energy_above_hull_meV_per_atom": 27, "magnetic_order": "ferromagnetic"}, "notes_on_the_results": {"notes": ["The remaining notes are on the crystal's structure and ground state.", "The gap depends on the magnetic order: on the k-points of the final runs in r²SCAN+U, an order with opposed spins at +11.2 meV per Mn has a gap about 1.0 eV wider than the given order's."]}, "run_times": {"this_property": ["Our DFT code, r²SCAN+U single point with Bader charges (20 atoms, 160 k-points, spin-polarised): 64 s on 16 vCPUs (AMD EPYC)."]}}